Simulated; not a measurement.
{"what": "The passage of one Pd atom through monolayer 1H-WSe₂ with two neighbouring empty Se columns.", "series": ["Metals through monolayer 1H-WSe₂ with two neighbouring empty Se columns (the metal changes)", "Pd through openings in monolayer 1H-WSe₂ (the opening changes)"], "method": "Plane-wave PAW DFT in our DFT code, with a smooth cutoff about 450 eV, Gaussian smearing of 0.01 eV, a dipole correction and a search for lower electronic states at each minimum and top. Structures, and every value that names no other method, are from r²SCAN+rVV10 on Γ alone, at its own lattice constant. The values of HSE06+rVV10, rev-vdW-DF2, RPBE are single points at those structures, and not their own minima or saddles. HSE06's rVV10 has our DFT code's own fitted damping. RPBE has no dispersion. Each value under energies includes the change that r²SCAN+rVV10 gave on a Γ-centred 3×3 k-mesh. The periodic cell is neutral, with one guest, and the sheet free-standing, with no substrate, metal film or field. Energies are static, with no zero-point or thermal terms, and with collinear spin and no spin–orbit coupling.", "search": "The learned potential PET-MAD-S 1.6 proposed the structures: it dropped the atom on up to ten spots of each face (or of one, where they're alike) and put it at 16 random places in the sheet, all within 3.1 Å of the defect's middle, and relaxed 14 ways through, of which 1 had its minima relaxed in DFT. The minima and tops given here were then relaxed in r²SCAN+rVV10, with every atom free and the cell fixed, the tops by a climbing elastic band. The atom was also dropped into the widest channel in r²SCAN+rVV10 itself. The path is the lowest over all those hops, which may be joined through copies by symmetry. Hops that looked far lower than the highest weren't climbed. No path was tried on which the atom stays behind in place of one of the sheet's, so a lower route may exist.", "lab_check": "The barriers are unchecked, as we found no measured one for a metal's passage through a known opening. Against related measurements, mostly on supported sheets or bulk crystals, r²SCAN+rVV10 missed two of our marks. Taking a top under the free atom's energy plus 0.3 eV as passable, it gave 4 of 5 reported outcomes (3 of them inferred with DFT's help), but not the only one that was blocked, Au at bilayer silica. For K on graphene it gave a binding 46% (0.46 eV) stronger, and a height just over 7% lower, than those on graphite, against marks of 25% and 7%. It met our marks on 6 bond lengths in graphene's holes (1.2% off on average; 4 are EXAFS fits of N-doped carbon powders) and on adatoms' sites and magnetism (5 of 6 right, but not Co's site).", "known_errors": "The search can miss a lower path or minimum. A second one, with other random starts and twice the effort, moved 5 of 58 random cases' barriers by over 0.1 eV: one down by 0.4 eV (53%), and four up by 8 to 14%. Another learned potential led DFT to a barrier over 0.1 eV lower in 2 of 27 (by 4 to 5%), and to such a deeper minimum in 1 of 28 (by 7% of its binding). Cells about twice as large moved 10 barriers by 0.05 eV on average (1.5% of their mean, but 45% of the smallest), and their binding energies by up to 7%, though the cases that depend most on the k-mesh weren't among them. In 4 cases VASP, on the same structures, differed by up to 0.02 eV in the barrier (at most 8%) and up to 0.13 eV in the binding energy (29% of that one).", "definitions": "A minimum counts if the guest has pulled none of the sheet's atoms from its place and lies within 3.9 Å of the defect's axis, or else only where no other was found. A landing is the lowest such one that an atom dropped from that side relaxed into, which can lie within the sheet, or at which the proposed paths stopped at over 2.2 Å from the middle on that side, if the way from there has the same top. A barrier is the path's top over that landing, so it leaves out the energy to get away again afterwards. The binding energy is the free atom's and the empty sheet's, less that of the deepest minimum that counts, which needn't lie on the path. A height is over the sheet's middle plane, as that lies about the atom. The solid metal is fcc Pd.", "empty_sheet": {"cell": "W27Se50", "unstrained_lattice_constant_A": 3.299, "faces_are_alike": true, "widest_straight_channel_radius_to_the_nuclei_A": 1.65, "cell_moment_muB": {"r²SCAN+rVV10": 0.0, "HSE06+rVV10": 0.0, "rev-vdW-DF2": 0.0, "RPBE": 0.0}, "highest_filled_and_lowest_empty_level_from_the_upper_vacuum_eV": {"r²SCAN+rVV10": [-5.37, -4.51], "HSE06+rVV10": [-5.61, -4.37]}, "about": "This is the lowest form that was found from starts near the plain cut. One whose atoms have hopped to other sites could be lower.", "largest_move_as_the_opening_relaxed_A": 0.38}, "free_atom_moment_muB": {"r²SCAN+rVV10": 0.0, "HSE06+rVV10": 0.0, "rev-vdW-DF2": 0.0, "RPBE": 0.0}, "outcome": "In r²SCAN+rVV10 the opening holds the atom 2.2 eV more tightly than the perfect sheet does, so getting away costs more than passing.", "energies": {"barrier_from_above_eV": {"r²SCAN+rVV10": 1.4, "HSE06+rVV10": 1.4, "rev-vdW-DF2": 1.54, "RPBE": 1.84}, "binding_energy_eV": {"r²SCAN+rVV10": 4.44, "HSE06+rVV10": 4.06, "rev-vdW-DF2": 4.06, "RPBE": 3.15}, "top_over_the_free_atom_eV": {"r²SCAN+rVV10": -3.04, "HSE06+rVV10": -2.66, "rev-vdW-DF2": -2.52, "RPBE": -1.3}, "deepest_minimum_over_the_solid_metal_eV": {"r²SCAN+rVV10": 0.0}, "top_over_the_solid_metal_eV": {"r²SCAN+rVV10": 1.4}, "deepest_minimum_over_an_adatom_on_the_perfect_sheet_eV": {"r²SCAN+rVV10": -2.18, "HSE06+rVV10": -2.17, "rev-vdW-DF2": -2.1, "RPBE": -1.98}, "top_over_an_adatom_on_the_perfect_sheet_eV": {"r²SCAN+rVV10": -0.78, "HSE06+rVV10": -0.77, "rev-vdW-DF2": -0.56, "RPBE": -0.14}}, "agreement": {"barrier_from_above": "The 4 functionals span 0.44 eV (31% of r²SCAN+rVV10's value), and agree on the sign.", "binding_energy": "The 4 functionals span 1.29 eV (29% of r²SCAN+rVV10's value), and agree on the sign.", "top_over_the_free_atom": "The 4 functionals span 1.74 eV (57% of r²SCAN+rVV10's value), and agree on the sign."}, "rates": {"about": "log₁₀ of the passages a second of an atom at the upper landing, by Arrhenius's law with an assumed, and not calculated, attempt frequency of 10¹³ per second. It leaves out getting away on the far side, and the atom's leaving by easier ways.", "at_100_C": {"r²SCAN+rVV10": -5.9, "HSE06+rVV10": -5.9, "rev-vdW-DF2": -7.8, "RPBE": -11.9, "spread_in_decades": 5.9}, "at_400_C": {"r²SCAN+rVV10": 2.5, "HSE06+rVV10": 2.5, "rev-vdW-DF2": 1.5, "RPBE": -0.8, "spread_in_decades": 3.3}}, "landing_from_above": {"height_A": 2.01, "nearest_neighbours_A": {"W": [2.62, 2.65, 2.68]}, "guest_hirshfeld_moment_muB": 0.0, "guest_bader_charge_e": -0.23, "largest_move_of_a_sheet_atom_A": 0.13, "cell_moment_muB": {"r²SCAN+rVV10": 0.0, "HSE06+rVV10": 0.0, "rev-vdW-DF2": 0.0, "RPBE": 0.0}, "highest_filled_and_lowest_empty_level_from_the_upper_vacuum_eV": {"r²SCAN+rVV10": [-5.26, -4.4], "HSE06+rVV10": [-5.49, -4.27]}}, "top_of_the_path": {"height_A": 0.6, "nearest_neighbours_A": {"W": [2.4, 2.51, 2.51], "Se": [2.71]}, "guest_hirshfeld_moment_muB": 0.0, "guest_bader_charge_e": -0.62, "sheet_bonds_opened": ["W–W from 2.80 to 4.27 Å", "W–W from 2.75 to 3.39 Å"], "sheet_bonds_made": ["Se–W from 4.11 to 2.76 Å"], "largest_move_of_a_sheet_atom_A": 1.25, "cell_moment_muB": {"r²SCAN+rVV10": 0.0, "HSE06+rVV10": 0.0, "rev-vdW-DF2": 0.0, "RPBE": 0.0}, "highest_filled_and_lowest_empty_level_from_the_upper_vacuum_eV": {"r²SCAN+rVV10": [-5.19, -4.78], "HSE06+rVV10": [-5.42, -4.63]}, "energy_of_bending_the_sheet_alone_eV": 3.08}, "path": {"about": "From above to below, in r²SCAN+rVV10, without the finer mesh. Energies count from the landing from above, and the images' include the smearing's entropy.", "steps": [{"minimum_eV": 0.0, "height_A": 2.01, "nearest_neighbours_A": {"W": [2.62, 2.65, 2.68]}}, {"hop": "climbed", "top_eV": 1.35, "images_height_A": [2.01, 1.58, 0.84, 0.6, 0.0, -0.89, -1.01, -1.63, -2.01], "images_eV": [0.0, 0.75, 1.27, 1.35, 1.33, 1.15, 1.26, 0.83, 0.0], "images_cell_moment_muB": [0.0, 0.0, 0.0, 0.0, 0.0, 0.0, 0.0, 0.0, 0.0], "its_dips_relaxed": [{"minimum_eV": 1.12, "height_A": -0.96, "nearest_neighbours_A": {"W": [2.46, 2.53, 2.78], "Se": [2.74]}}]}, {"minimum_eV": 0.0, "height_A": -2.01, "nearest_neighbours_A": {"W": [2.62, 2.65, 2.68]}}], "crosses_this_far_from_the_axis_A": 1.1}, "structures": {"about": "Cartesian positions in Å, from r²SCAN+rVV10, of the guest and of 24 of the sheet's atoms about its way.", "cell": [[14.846, 8.572, 0.0], [-14.846, 8.572, 0.0], [0.0, 0.0, 17.0]], "empty": ["W 2.13 -0.62 0.00", "Se 3.93 -1.40 1.64", "Se 3.93 -1.40 -1.64", "Se -3.95 1.44 1.66", "Se -3.95 1.44 -1.66", "W -0.66 -0.38 0.00", "W -2.23 2.23 0.00", "Se -2.43 4.16 1.64", "Se -2.43 4.16 -1.64", "W 0.53 2.15 0.00", "Se 2.18 1.26 1.67", "Se 2.18 1.26 -1.67", "W -0.82 5.17 0.00", "Se 0.76 4.10 1.64", "Se 0.76 4.10 -1.64", "W 3.99 2.30 0.00", "W -2.34 -3.18 0.00", "Se -0.73 -4.14 1.66", "Se -0.73 -4.14 -1.66", "W 0.82 -3.04 0.00", "Se 2.39 -4.18 1.64", "W -3.93 -0.43 0.00", "Se -2.17 -1.25 1.72", "Se -2.17 -1.25 -1.72"], "landing_from_above": ["Pd -0.85 1.21 2.02", "W 2.16 -0.64 0.01", "Se 3.95 -1.40 1.66", "Se 3.94 -1.40 -1.65", "Se -3.99 1.44 1.67", "Se -3.98 1.44 -1.65", "W -0.61 -0.49 0.04", "W -2.29 2.27 0.02", "Se -2.44 4.19 1.66", "Se -2.43 4.18 -1.64", "W 0.59 2.19 0.01", "Se 2.24 1.28 1.67", "Se 2.21 1.25 -1.67", "W -0.82 5.18 0.01", "Se 0.77 4.14 1.65", "Se 0.76 4.13 -1.65", "W 4.01 2.31 -0.01", "W -2.35 -3.21 0.00", "Se -0.73 -4.16 1.66", "Se -0.73 -4.15 -1.66", "W 0.83 -3.05 0.01", "Se 2.39 -4.19 1.65", "W -3.95 -0.43 0.01", "Se -2.21 -1.30 1.73", "Se -2.18 -1.26 -1.68"], "top_of_the_path": ["Pd -0.80 0.76 0.54", "W 2.23 -0.76 0.05", "Se 3.99 -1.43 1.70", "Se 3.98 -1.43 -1.61", "Se -4.08 1.46 1.67", "Se -4.12 1.50 -1.72", "W -0.55 -1.57 -0.39", "W -2.57 2.46 -0.01", "Se -2.47 4.28 1.68", "Se -2.46 4.30 -1.69", "W 0.83 2.45 0.04", "Se 2.31 1.28 1.69", "Se 2.29 1.25 -1.59", "W -0.82 5.20 0.02", "Se 0.81 4.27 1.72", "Se 0.81 4.25 -1.68", "W 4.04 2.32 0.03", "W -2.61 -3.30 -0.06", "Se -0.75 -4.11 1.57", "Se -0.70 -4.02 -1.65", "W 1.16 -3.31 0.02", "Se 2.57 -4.30 1.80", "W -4.05 -0.38 -0.07", "Se -2.24 -1.32 1.52", "Se -2.53 -1.40 -1.91"]}, "run_times": ["relaxation with r²SCAN+rVV10 in our DFT code (3 atoms): 8 s on 8 vCPUs (AMD EPYC).", "starting structures, relaxed by the learned potential PET-MAD-S 1.6 (77 atoms): 65 s on 4 vCPUs (AMD EPYC).", "r²SCAN+rVV10 relaxations in our DFT code, with searches for lower electronic states, 23 runs (77 to 78 atoms): 145 to 553 s each on 16 vCPUs (AMD EPYC, Intel Xeon).", "a search for resting places and paths, by the learned potential PET-MAD-S 1.6 (78 atoms): 542 s on 8 vCPUs (Intel Xeon).", "r²SCAN+rVV10 climbing elastic band in our DFT code, with a search for lower electronic states at its top, 2 runs (78 atoms): 2,290 to 3,035 s each on 16 vCPUs (AMD EPYC, Intel Xeon).", "single points in our DFT code, with searches for lower electronic states, by r²SCAN+rVV10, rev-vdW-DF2, RPBE, 4 runs (1 to 78 atoms): 143 to 2,146 s each on 16 vCPUs (AMD EPYC, Intel Xeon).", "HSE06+rVV10 single point in our DFT code, started from r²SCAN+rVV10's, with searches for lower electronic states, 2 runs (78 atoms): 1,388 to 4,630 s each on 16 vCPUs (AMD EPYC, Intel Xeon).", "single points in our DFT code, with searches for lower electronic states, by r²SCAN+rVV10 (77 atoms): 2,107 s on 16 vCPUs (Intel Xeon).", "HSE06+rVV10 single point in our DFT code, started from r²SCAN+rVV10's, with searches for lower electronic states, 2 runs (1 to 77 atoms): 25 to 48 s each on one H200.", "r²SCAN+rVV10 relaxation of the solid metal in our DFT code (1 atoms): 8 s on 8 vCPUs (AMD EPYC)."]}